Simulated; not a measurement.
{"formula": "MgCd7Te8", "space_group": "F-43m", "property": "spin–orbit splittings at the band edges", "method": {"name": "r²SCAN with spin–orbit coupling", "program": "dft", "known_error": "In our tests on 11 semiconductors with no atom heavier than tellurium, r²SCAN's split-off energies were typically 5% under the measured ones (in Carrier and Wei, arXiv:cond-mat/0403409), while its gaps are usually too narrow, and its spin splittings have had only one test against measurement (Sakano et al., arXiv:1205.3005)."}, "notes": ["The bands, and so the gap, were made self-consistent with spin–orbit coupling, with no atom moved.", "The remaining notes are on the crystal's structure and ground state.", "The gap in r²SCAN+rVV10 is typically 20 to 30% too narrow, by our tests.", "With spin–orbit coupling a gap in r²SCAN+rVV10 is usually too narrow, so it needn't be nearer the real one than the gap without."], "caution": "Some of these results are doubtful; see the notes after them.", "structure": {"cell": {"a": 13.013}, "sites": [["Mg", "4a", 0, 0, 0], ["Cd", "4b", 0.5, 0.5, 0.5], ["Cd", "24g", 0.0007, 0.25, 0.25], ["Te", "16e", 0.1236, 0.1236, 0.1236], ["Te", "16e", 0.625, 0.625, 0.625]], "relaxed_in": "r²SCAN+rVV10", "starting_structure": "an ordered model of a disordered alloy, made by putting other elements into a structure from the Materials Project or the Crystallography Open Database and relaxing it with the learned potential PET-OMat"}, "values": {"r²SCAN_gap_without_the_coupling_eV": 1.42, "r²SCAN_gap_with_the_coupling_eV": 1.16, "valence_top_at": "Γ", "conduction_bottom_at": "Γ", "valence_spin_splitting_meV": 0, "conduction_spin_splitting_meV": 0, "conduction_spin_splitting_coefficient_α_eV_Å": "under 0.05"}, "ground_state": {"method": "r²SCAN+rVV10", "program": "dft", "energy_above_hull_meV_per_atom": 1, "magnetic_order": "none"}, "notes_on_the_results": {"notes": ["Without the coupling, the valence edge at Γ is a threefold level. With it, the second pair of levels there lies under 1 meV lower than the first, and the third 709 meV lower. The closest fit to one threefold level has a split-off energy of 709 meV. That doesn't count as a value, since without the coupling another level lies 682 meV lower, and the coupling here may be strong enough to mingle the two.", "Without the coupling, the conduction edge isn't a threefold level that lies clear of the other bands, so it gets no split-off energy.", "Spins at the valence edge: the band's two branches lie within 1 meV of each other. At Γ the level is fourfold, or nearly, so no one linear coefficient describes it.", "Spins at the conduction edge: the band's two branches lie within 1 meV of each other. Near Γ they have no splitting that is linear in k, or one with a coefficient under 0.05 eV Å.", "The remaining notes are on the crystal's structure and ground state.", "The ground state's band edges weren't searched for again with spin–orbit coupling, so its gap with that may be too wide."]}, "run_times": {"this_property": ["r²SCAN single point, 2 runs (16 atoms): 9 s (16 k-points) and 15 s (4×4×4 k-mesh) on 4 vCPUs (AMD EPYC).", "r²SCAN single point with band energies, 2 runs (16 atoms, 16 k-points): 10 s (bands at 2 k-points) and 31 s (bands at 22 k-points) on 4 vCPUs (Intel Xeon 6975P-C).", "r²SCAN+SOC single point with band energies (16 atoms, 16 k-points, with a search for the band edges over many further k-points): 66 s on 16 vCPUs (AMD EPYC).", "Together these used 22 vCPU-minutes."]}}